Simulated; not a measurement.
{"formula": "RbCuFe2Cl8", "space_group": "C2/m", "property": "band gap", "method": {"name": "HSE06, without phonons or spin–orbit coupling", "program": "dft", "known_error": "In our tests on 44 magnetic insulators of 3d metals, HSE06 missed the measured gap, mostly an edge of absorption, by 0.7 eV on average, and was usually too wide."}, "notes": ["Whether the gap is direct is judged in the zone of the magnetic cell, which is twice as large as the crystal's primitive cell and folds its bands.", "The remaining notes are on the crystal's structure and ground state.", "r²SCAN binds monovalent Cu in halides too weakly against divalent Cu and the metal, by 0.3 to 0.5 eV for each Cu atom in our tests against measurement. So it makes the real CuCl, CuBr and CuI unstable, and halides with less Cu too stable.", "r²SCAN+U+rVV10 can choose the wrong magnetic order, or give one to a crystal that really has none."], "structure": {"cell": {"a": 9.957, "b": 7.09, "c": 9.118, "beta": 100.15}, "sites": [["Rb", "2a", 0, 0, 0], ["Cu", "2c", 0, 0, 0.5], ["Fe", "4i", 0.3951, 0, 0.7091], ["Cl", "4i", 0.2383, 0, 0.5035], ["Cl", "4i", 0.3195, 0, 0.9229], ["Cl", "8j", 0.0288, 0.2487, 0.7021]], "relaxed_in": "r²SCAN+U+rVV10 (U = 2.5 eV on Fe)", "starting_structure": "a calculated one from the Alexandria database"}, "values": {"band_gap_eV": 1.8, "gap_type": "indirect, but nearly direct", "least_direct_gap_eV": 1.82, "sizes_of_the_largest_moments_within_atomic_spheres_μB": {"Fe": 3.91, "Cl": 0.14}}, "ground_state": {"method": "r²SCAN+U+rVV10", "program": "dft", "energy_above_hull_meV_per_atom": 62, "band_gap_eV": 0.85, "magnetic_order": "antiferromagnetic"}, "run_times": {"this_property": ["HSE06 single point with band energies (24 atoms, 12 k-points, bands at 7 k-points, spin-polarised): 55 s on 16 vCPUs (Intel Xeon)."]}}